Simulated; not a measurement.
{"material": "amorphous Sc₀.₆Ti₀.₄O₁.₂₄N₀.₃₁ on GaN", "family": "amorphous insulators on GaN and silicon carbide", "design": {"channel": "GaN", "host": "Sc", "guest": "Ti", "share": 0.4, "nitrogen": 0.2}, "what": "one periodic stack of amorphous Sc₀.₆Ti₀.₄O₁.₂₄N₀.₃₁ and GaN(0001), with two interfaces", "formula": "Ga120Sc27Ti18H18N135O63", "method": "Quenched from the melt with the learned potential PET-MAD, and partly relaxed in r²SCAN with the channel's inner planes held. The barriers use this stack's line-up, HSE06 edges for the channel, and dielectric-dependent PBE0 edges for the vibrating glass. The channel is two mirrored halves, whose backs are capped with hydrogen and face each other across a gap.", "check_against_measurements": {"summary": "Barriers for holes were compared with 18 photoemission values from three groups, mostly of simple oxides on GaN. A change of insulator within one group's values was 0.63 eV off, against 1.03 eV for predicting no change, but among the metal oxides alone it was hardly better than predicting no change. Barriers for electrons failed the same check (1.6 eV off, no better than no change), and oxynitrides, the interface's own dipole and the other properties are unchecked.", "properties": {"barrier for holes": {"bar": "missed, with an error in a change of 0.63 eV, where 0.5 was allowed and predicting no change gives 1.03", "least_change_taken_as_resolved": "0.65 eV"}}, "failed": {"barrier for electrons": "an error in a change of 1.63 eV, against a bar of 0.50 and 1.60 for predicting no change"}}, "known_limit": "Against 12 measured cases on GaN and SiC, ten of this method's conduction edges were within about 0.8 eV, as often high as low. MgO's was about 3 eV too low, and that of an oxide of Al and Ti 1.5 eV too high. So a change in the barrier for electrons between insulators was no better than predicting none.", "caveats": ["By our own rule, a cell is partly crystallised if its cations' strongest Bragg peak is over half a perfect crystal's. Glassy ones have 0.15 to 0.4 of it, and some lie between.", "The hybrid's gaps of these glasses can miss those of real films by about 2 eV either way. Silica's is 9.9 eV against a measured 8.9 (Afanas'ev and Stesmans, 2000), and MgO's barriers on GaN are 2.3 eV for holes and 0.1 for electrons, against a measured 1.2 and 2.8 (Supardan and colleagues, 2019)."], "quench_ps": 13.8, "partly_crystallised": false, "strongest_bragg_peak_of_the_cations": 0.474, "barriers_ev": {"electrons": 0.57, "holes": 0.292}, "r2scan_gap_at_one_k_point_ev": 2.321, "largest_force_left_ev_angstrom": 0.08, "structure_from_learned_potential": {"lattice_angstrom": [[9.567, 5.524, 0.0], [-9.567, 5.524, 0.0], [0.0, 0.0, 45.372]], "sites_fractional": [["Ga", 0.0052, 0.5006, 0.6169], ["Ga", 0.1733, 0.8338, 0.6201], ["Ga", 0.0043, 0.001, 0.6181], ["Ga", 0.1702, 0.3288, 0.6166], ["Ga", 0.3406, 0.6683, 0.6172], ["Ga", 0.3416, 0.1672, 0.6178], ["Ga", 0.5063, 0.5005, 0.6184], ["Ga", 0.6734, 0.8363, 0.6189], ["Ga", 0.5054, 0.0007, 0.6191], ["Ga", 0.6729, 0.3355, 0.6182], ["Ga", 0.8419, 0.6715, 0.6197], ["Ga", 0.8399, 0.1681, 0.6181], ["N", 0.1728, 0.6682, 0.6041], ["N", 0.3384, 0.9984, 0.6047], ["N", 0.1725, 0.1629, 0.6035], ["N", 0.3386, 0.4997, 0.6041], ["N", 0.507, 0.8358, 0.6044], ["N", 0.5074, 0.3361, 0.6036], ["N", 0.6737, 0.6693, 0.6052], ["N", 0.8373, 0.0007, 0.6038], ["N", 0.671, 0.1674, 0.6047], ["N", 0.8386, 0.5043, 0.6046], ["N", 0.0072, 0.8348, 0.6051], ["N", 0.0045, 0.3337, 0.6033], ["Ga", 0.1675, 0.6673, 0.5612], ["Ga", 0.3337, 0.9994, 0.5615], ["Ga", 0.1673, 0.1656, 0.5608], ["Ga", 0.3341, 0.5, 0.561], ["Ga", 0.5013, 0.8341, 0.5612], ["Ga", 0.5009, 0.3338, 0.561], ["Ga", 0.6678, 0.6671, 0.5616], ["Ga", 0.8337, 0.0, 0.561], ["Ga", 0.667, 0.1666, 0.5614], ["Ga", 0.8337, 0.5008, 0.5613], ["Ga", 0.0011, 0.8334, 0.5617], ["Ga", 0.0002, 0.3332, 0.5607], ["N", 0.0, 0.5, 0.547], ["N", 0.1667, 0.8333, 0.547], ["N", 0.0, 0.0, 0.547], ["N", 0.1667, 0.3333, 0.547], ["N", 0.3333, 0.6667, 0.547], ["N", 0.3333, 0.1667, 0.547], ["N", 0.5, 0.5, 0.547], ["N", 0.6667, 0.8333, 0.547], ["N", 0.5, 0.0, 0.547], ["N", 0.6667, 0.3333, 0.547], ["N", 0.8333, 0.6667, 0.547], ["N", 0.8333, 0.1667, 0.547], ["Ga", 0.0, 0.5, 0.5039], ["Ga", 0.1667, 0.8333, 0.5039], ["Ga", 0.0, 0.0, 0.5039], ["Ga", 0.1667, 0.3333, 0.5039], ["Ga", 0.3333, 0.6667, 0.5039], ["Ga", 0.3333, 0.1667, 0.5039], ["Ga", 0.5, 0.5, 0.5039], ["Ga", 0.6667, 0.8333, 0.5039], ["Ga", 0.5, 0.0, 0.5039], ["Ga", 0.6667, 0.3333, 0.5039], ["Ga", 0.8333, 0.6667, 0.5039], ["Ga", 0.8333, 0.1667, 0.5039], ["N", 0.1667, 0.6667, 0.4898], ["N", 0.3333, 1.0, 0.4898], ["N", 0.1667, 0.1667, 0.4898], ["N", 0.3333, 0.5, 0.4898], ["N", 0.5, 0.8333, 0.4898], ["N", 0.5, 0.3333, 0.4898], ["N", 0.6667, 0.6667, 0.4898], ["N", 0.8333, 1.0, 0.4898], ["N", 0.6667, 0.1667, 0.4898], ["N", 0.8333, 0.5, 0.4898], ["N", 0.0, 0.8333, 0.4898], ["N", 1.0, 0.3333, 0.4898], ["Ga", 0.1667, 0.6667, 0.4467], ["Ga", 0.3333, 1.0, 0.4467], ["Ga", 0.1667, 0.1667, 0.4467], ["Ga", 0.3333, 0.5, 0.4467], ["Ga", 0.5, 0.8333, 0.4467], ["Ga", 0.5, 0.3333, 0.4467], ["Ga", 0.6667, 0.6667, 0.4467], ["Ga", 0.8333, 1.0, 0.4467], ["Ga", 0.6667, 0.1667, 0.4467], ["Ga", 0.8333, 0.5, 0.4467], ["Ga", 0.0, 0.8333, 0.4467], ["Ga", 1.0, 0.3333, 0.4467], ["N", 0.0, 0.5, 0.4326], ["N", 0.1667, 0.8333, 0.4326], ["N", 0.0, 0.0, 0.4326], ["N", 0.1667, 0.3333, 0.4326], ["N", 0.3333, 0.6667, 0.4326], ["N", 0.3333, 0.1667, 0.4326], ["N", 0.5, 0.5, 0.4326], ["N", 0.6667, 0.8333, 0.4326], ["N", 0.5, 0.0, 0.4326], ["N", 0.6667, 0.3333, 0.4326], ["N", 0.8333, 0.6667, 0.4326], ["N", 0.8333, 0.1667, 0.4326], ["Ga", 0.0, 0.5, 0.3894], ["Ga", 0.1667, 0.8333, 0.3894], ["Ga", 0.0, 0.0, 0.3894], ["Ga", 0.1667, 0.3333, 0.3894], ["Ga", 0.3333, 0.6667, 0.3894], ["Ga", 0.3333, 0.1667, 0.3894], ["Ga", 0.5, 0.5, 0.3894], ["Ga", 0.6667, 0.8333, 0.3894], ["Ga", 0.5, 0.0, 0.3894], ["Ga", 0.6667, 0.3333, 0.3894], ["Ga", 0.8333, 0.6667, 0.3894], ["Ga", 0.8333, 0.1667, 0.3894], ["N", 0.1667, 0.6667, 0.3753], ["N", 0.3333, 1.0, 0.3753], ["N", 0.1667, 0.1667, 0.3753], ["N", 0.3333, 0.5, 0.3753], ["N", 0.5, 0.8333, 0.3753], ["N", 0.5, 0.3333, 0.3753], ["N", 0.6667, 0.6667, 0.3753], ["N", 0.8333, 1.0, 0.3753], ["N", 0.6667, 0.1667, 0.3753], ["N", 0.8333, 0.5, 0.3753], ["N", 0.0, 0.8333, 0.3753], ["N", 1.0, 0.3333, 0.3753], ["H", 0.3333, 1.0, 0.3528], ["H", 0.1667, 0.1667, 0.3528], ["H", 0.3333, 0.5, 0.3528], ["H", 0.5, 0.8333, 0.3528], ["H", 0.6667, 0.6667, 0.3528], ["H", 0.6667, 0.1667, 0.3528], ["H", 0.8333, 0.5, 0.3528], ["H", 0.0, 0.8333, 0.3528], ["H", 1.0, 0.3333, 0.3528], ["Ga", 0.9972, 0.4986, 0.9987], ["Ga", 0.1608, 0.8291, 0.9992], ["Ga", 0.9989, 0.0008, 0.0003], ["Ga", 0.1658, 0.3323, 0.9999], ["Ga", 0.3323, 0.663, 0.001], ["Ga", 0.3314, 0.1653, 0.0001], ["Ga", 0.4985, 0.5002, 0.9996], ["Ga", 0.6624, 0.8329, 0.9991], ["Ga", 0.5008, 0.0042, 0.0016], ["Ga", 0.6663, 0.3366, 0.9992], ["Ga", 0.8322, 0.6678, 0.9996], ["Ga", 0.8327, 0.1676, 0.0006], ["N", 0.1636, 0.663, 0.0136], ["N", 0.3292, 0.9978, 0.0141], ["N", 0.1666, 0.1657, 0.0147], ["N", 0.3326, 0.4978, 0.0146], ["N", 0.4986, 0.8348, 0.0142], ["N", 0.4988, 0.3327, 0.0135], ["N", 0.6654, 0.6672, 0.0137], ["N", 0.8291, 0.9996, 0.0138], ["N", 0.6681, 0.1714, 0.0139], ["N", 0.8325, 0.5015, 0.0135], ["N", 0.9969, 0.8322, 0.0143], ["N", 0.9991, 0.3347, 0.0138], ["Ga", 0.166, 0.666, 0.0569], ["Ga", 0.3323, 0.9996, 0.0572], ["Ga", 0.1669, 0.1666, 0.0573], ["Ga", 0.3333, 0.4995, 0.0574], ["Ga", 0.5003, 0.8335, 0.0573], ["Ga", 0.4998, 0.3332, 0.0569], ["Ga", 0.6668, 0.6669, 0.0569], ["Ga", 0.8327, 0.9997, 0.057], ["Ga", 0.6673, 0.1678, 0.0573], ["Ga", 0.8335, 0.5004, 0.0569], ["Ga", 0.9997, 0.8331, 0.0571], ["Ga", 0.0003, 0.334, 0.057], ["N", 0.0, 0.5, 0.0713], ["N", 0.1667, 0.8333, 0.0713], ["N", 0.0, 0.0, 0.0713], ["N", 0.1667, 0.3333, 0.0713], ["N", 0.3333, 0.6667, 0.0713], ["N", 0.3333, 0.1667, 0.0713], ["N", 0.5, 0.5, 0.0713], ["N", 0.6667, 0.8333, 0.0713], ["N", 0.5, 0.0, 0.0713], ["N", 0.6667, 0.3333, 0.0713], ["N", 0.8333, 0.6667, 0.0713], ["N", 0.8333, 0.1667, 0.0713], ["Ga", 0.0, 0.5, 0.1145], ["Ga", 0.1667, 0.8333, 0.1145], ["Ga", 0.0, 0.0, 0.1145], ["Ga", 0.1667, 0.3333, 0.1145], ["Ga", 0.3333, 0.6667, 0.1145], ["Ga", 0.3333, 0.1667, 0.1145], ["Ga", 0.5, 0.5, 0.1145], ["Ga", 0.6667, 0.8333, 0.1145], ["Ga", 0.5, 0.0, 0.1145], ["Ga", 0.6667, 0.3333, 0.1145], ["Ga", 0.8333, 0.6667, 0.1145], ["Ga", 0.8333, 0.1667, 0.1145], ["N", 0.1667, 0.6667, 0.1286], ["N", 0.3333, 1.0, 0.1286], ["N", 0.1667, 0.1667, 0.1286], ["N", 0.3333, 0.5, 0.1286], ["N", 0.5, 0.8333, 0.1286], ["N", 0.5, 0.3333, 0.1286], ["N", 0.6667, 0.6667, 0.1286], ["N", 0.8333, 1.0, 0.1286], ["N", 0.6667, 0.1667, 0.1286], ["N", 0.8333, 0.5, 0.1286], ["N", 0.0, 0.8333, 0.1286], ["N", 1.0, 0.3333, 0.1286], ["Ga", 0.1667, 0.6667, 0.1717], ["Ga", 0.3333, 1.0, 0.1717], ["Ga", 0.1667, 0.1667, 0.1717], ["Ga", 0.3333, 0.5, 0.1717], ["Ga", 0.5, 0.8333, 0.1717], ["Ga", 0.5, 0.3333, 0.1717], ["Ga", 0.6667, 0.6667, 0.1717], ["Ga", 0.8333, 1.0, 0.1717], ["Ga", 0.6667, 0.1667, 0.1717], ["Ga", 0.8333, 0.5, 0.1717], ["Ga", 0.0, 0.8333, 0.1717], ["Ga", 1.0, 0.3333, 0.1717], ["N", 0.0, 0.5, 0.1858], ["N", 0.1667, 0.8333, 0.1858], ["N", 0.0, 0.0, 0.1858], ["N", 0.1667, 0.3333, 0.1858], ["N", 0.3333, 0.6667, 0.1858], ["N", 0.3333, 0.1667, 0.1858], ["N", 0.5, 0.5, 0.1858], ["N", 0.6667, 0.8333, 0.1858], ["N", 0.5, 0.0, 0.1858], ["N", 0.6667, 0.3333, 0.1858], ["N", 0.8333, 0.6667, 0.1858], ["N", 0.8333, 0.1667, 0.1858], ["Ga", 0.0, 0.5, 0.229], ["Ga", 0.1667, 0.8333, 0.229], ["Ga", 0.0, 0.0, 0.229], ["Ga", 0.1667, 0.3333, 0.229], ["Ga", 0.3333, 0.6667, 0.229], ["Ga", 0.3333, 0.1667, 0.229], ["Ga", 0.5, 0.5, 0.229], ["Ga", 0.6667, 0.8333, 0.229], ["Ga", 0.5, 0.0, 0.229], ["Ga", 0.6667, 0.3333, 0.229], ["Ga", 0.8333, 0.6667, 0.229], ["Ga", 0.8333, 0.1667, 0.229], ["N", 0.1667, 0.6667, 0.2431], ["N", 0.3333, 1.0, 0.2431], ["N", 0.1667, 0.1667, 0.2431], ["N", 0.3333, 0.5, 0.2431], ["N", 0.5, 0.8333, 0.2431], ["N", 0.5, 0.3333, 0.2431], ["N", 0.6667, 0.6667, 0.2431], ["N", 0.8333, 1.0, 0.2431], ["N", 0.6667, 0.1667, 0.2431], ["N", 0.8333, 0.5, 0.2431], ["N", 0.0, 0.8333, 0.2431], ["N", 1.0, 0.3333, 0.2431], ["H", 0.3333, 1.0, 0.2656], ["H", 0.1667, 0.1667, 0.2656], ["H", 0.3333, 0.5, 0.2656], ["H", 0.5, 0.8333, 0.2656], ["H", 0.6667, 0.6667, 0.2656], ["H", 0.6667, 0.1667, 0.2656], ["H", 0.8333, 0.5, 0.2656], ["H", 0.0, 0.8333, 0.2656], ["H", 1.0, 0.3333, 0.2656], ["O", 0.3464, 0.3708, 0.7598], ["Sc", 0.8272, 0.6839, 0.8738], ["N", 0.3343, 0.9811, 0.9092], ["Ti", 0.1881, 0.9867, 0.7199], ["N", 0.5054, 0.4997, 0.9572], ["O", 0.0375, 0.4745, 0.7572], ["N", 0.284, 0.2359, 0.8093], ["O", 0.3265, 0.4758, 0.7031], ["O", 0.338, 0.1656, 0.9575], ["O", 0.5589, 0.4291, 0.7997], ["Sc", 0.8746, 0.0573, 0.7559], ["O", 0.6566, 0.5162, 0.8598], ["N", 0.1617, 0.9314, 0.8244], ["N", 0.4036, 0.8765, 0.769], ["O", 0.9989, 0.0399, 0.7933], ["O", 0.1804, 0.8196, 0.6608], ["Ti", 0.0078, 0.0086, 0.8841], ["O", 0.3818, 0.1859, 0.6572], ["O", 0.5159, 0.5015, 0.6595], ["O", 0.0776, 0.1988, 0.7477], ["Ti", 0.1761, 0.1571, 0.7754], ["Sc", 0.1788, 0.6872, 0.7505], ["Ti", 0.0123, 0.1651, 0.9395], ["O", 0.9817, 0.3294, 0.9112], ["Sc", 0.4896, 0.668, 0.9318], ["O", 0.4331, 0.789, 0.9073], ["Ti", 0.6514, 0.5062, 0.9371], ["Sc", 0.6943, 0.508, 0.6867], ["Ti", 0.8436, 0.3201, 0.9345], ["Sc", 0.3466, 0.8411, 0.9441], ["Ti", 0.8341, 0.8403, 0.6854], ["N", 0.6865, 0.6845, 0.7062], ["Sc", 0.0016, 0.6588, 0.9319], ["O", 0.3599, 0.4648, 0.8396], ["Sc", 0.1581, 0.3059, 0.8333], ["O", 0.5797, 0.2358, 0.7632], ["Sc", 0.3407, 0.3164, 0.6815], ["O", 0.7303, 0.3086, 0.8471], ["O", 0.8567, 0.6876, 0.6621], ["O", 0.8255, 0.4271, 0.7936], ["O", 0.9912, 0.8463, 0.9055], ["O", 0.4951, 0.6445, 0.7872], ["Ti", 0.2949, 0.1219, 0.8361], ["Ti", 0.4233, 0.0494, 0.7559], ["O", 0.1482, 0.6869, 0.7958], ["O", 0.8971, 0.8934, 0.8536], ["O", 0.5179, 0.3536, 0.91], ["O", 0.6715, 0.3484, 0.9571], ["Sc", 0.3411, 0.8318, 0.6861], ["N", 0.1621, 0.3012, 0.6575], ["O", 0.3217, 0.6219, 0.7492], ["O", 0.6746, 0.8348, 0.6607], ["N", 0.8535, 0.4829, 0.7071], ["O", 0.9638, 0.4879, 0.9565], ["Sc", 0.8122, 0.3379, 0.7505], ["Sc", 0.1715, 0.9904, 0.936], ["O", 0.8448, 0.167, 0.6589], ["Sc", 0.5038, 0.6575, 0.6859], ["O", 0.815, 0.1803, 0.7679], ["O", 0.4245, 0.0775, 0.8093], ["O", 0.686, 0.237, 0.9076], ["Sc", 0.0412, 0.4848, 0.8036], ["Sc", 0.1761, 0.4859, 0.6776], ["Ti", 0.293, 0.8673, 0.8118], ["O", 0.8251, 0.6612, 0.9566], ["O", 0.9377, 0.8616, 0.7203], ["Sc", 0.5947, 0.2651, 0.8131], ["O", 0.6537, 0.8172, 0.9579], ["Sc", 0.5288, 0.3816, 0.7509], ["N", 0.9895, 0.0014, 0.959], ["Sc", 0.821, 0.8427, 0.9362], ["Sc", 0.4608, 0.4357, 0.8723], ["O", 0.6688, 0.6608, 0.9105], ["Sc", 0.5005, 0.1594, 0.9317], ["Ti", 0.9792, 0.8736, 0.8171], ["O", 0.5098, 0.9971, 0.6608], ["O", 0.9731, 0.9913, 0.6586], ["Ti", 0.7835, 0.7443, 0.7445], ["O", 0.8487, 0.016, 0.7055], ["N", 0.2497, 0.0511, 0.7581], ["O", 0.3505, 0.672, 0.9604], ["O", 0.3534, 0.6703, 0.6583], ["N", 0.1519, 0.815, 0.9575], ["O", 0.1137, 0.7955, 0.7243], ["O", 0.1507, 0.1511, 0.9135], ["Sc", 0.022, 0.6593, 0.6875], ["O", 0.8448, 0.1869, 0.9582], ["O", 0.1696, 0.1346, 0.7001], ["Ti", 0.6743, 0.3572, 0.8781], ["O", 0.1788, 0.4048, 0.7942], ["O", 0.8878, 0.7702, 0.7818], ["O", 0.0174, 0.3244, 0.7025], ["O", 0.0089, 0.4979, 0.6578], ["O", 0.7119, 0.5544, 0.7536], ["O", 0.901, 0.6833, 0.8334], ["Ti", 0.4882, 0.7729, 0.7563], ["Sc", 0.6825, 0.0122, 0.687], ["N", 0.1566, 0.3102, 0.9589], ["O", 0.335, 0.4759, 0.9029], ["Ti", 0.4024, 0.4681, 0.7987], ["O", 0.0811, 0.4248, 0.8488], ["O", 0.148, 0.1447, 0.8582], ["N", 0.7032, 0.1896, 0.7073], ["O", 0.517, 0.3418, 0.707], ["O", 0.6914, 0.3422, 0.6593], ["O", 0.8785, 0.0156, 0.9062], ["O", 0.5084, 0.8228, 0.7111], ["Sc", 0.7758, 0.5745, 0.7992], ["O", 0.1483, 0.6633, 0.9002], ["Ti", 0.8439, 0.3333, 0.6854], ["Sc", 0.3207, 0.3299, 0.9355], ["Sc", 0.5225, 0.1729, 0.6853], ["O", 0.4994, 0.019, 0.9608], ["O", 0.4712, 0.2563, 0.8552], ["Ti", 0.026, 0.1651, 0.6824], ["Ti", 0.3178, 0.8302, 0.8849], ["Sc", 0.1814, 0.4094, 0.7442], ["N", 0.3734, 0.0148, 0.7143], ["Sc", 0.1464, 0.4829, 0.89], ["N", 0.347, 0.8298, 0.8455], ["O", 0.1877, 0.6411, 0.7037], ["O", 0.8237, 0.5203, 0.9017], ["O", 0.7015, 0.8488, 0.756]]}, "structure_after_r2scan": {"lattice_angstrom": [[9.567, 5.524, 0.0], [-9.567, 5.524, 0.0], [0.0, 0.0, 45.372]], "sites_fractional": [["Ga", 0.0018, 0.5, 0.6171], ["Ga", 0.17, 0.8332, 0.62], ["Ga", 0.0008, 0.0002, 0.6186], ["Ga", 0.1668, 0.3284, 0.617], ["Ga", 0.337, 0.6677, 0.6175], ["Ga", 0.3381, 0.1668, 0.6179], ["Ga", 0.5027, 0.5001, 0.6186], ["Ga", 0.6701, 0.836, 0.6192], ["Ga", 0.5019, 0.0002, 0.6193], ["Ga", 0.6694, 0.3351, 0.6182], ["Ga", 0.8384, 0.6711, 0.6199], ["Ga", 0.8364, 0.1675, 0.6184], ["N", 0.1697, 0.6675, 0.6042], ["N", 0.3356, 0.9982, 0.6047], ["N", 0.169, 0.1622, 0.6037], ["N", 0.3355, 0.4993, 0.6042], ["N", 0.5039, 0.8353, 0.6046], ["N", 0.5043, 0.3358, 0.6038], ["N", 0.6707, 0.6691, 0.6054], ["N", 0.8344, 0.0004, 0.604], ["N", 0.668, 0.1671, 0.6048], ["N", 0.8355, 0.5039, 0.6047], ["N", 0.004, 0.8345, 0.6053], ["N", 0.001, 0.3331, 0.6034], ["Ga", 0.1672, 0.6673, 0.5613], ["Ga", 0.3335, 0.9994, 0.5616], ["Ga", 0.1669, 0.1656, 0.561], ["Ga", 0.3338, 0.4999, 0.5612], ["Ga", 0.501, 0.8341, 0.5614], ["Ga", 0.5007, 0.3339, 0.5611], ["Ga", 0.6675, 0.6672, 0.5618], ["Ga", 0.8334, 0.0, 0.5613], ["Ga", 0.6667, 0.1665, 0.5616], ["Ga", 0.8334, 0.5009, 0.5614], ["Ga", 0.0008, 0.8335, 0.5618], ["Ga", 0.9999, 0.3331, 0.5609], ["N", 0.0, 0.5, 0.547], ["N", 0.1667, 0.8333, 0.547], ["N", 0.0, 0.0, 0.547], ["N", 0.1667, 0.3333, 0.547], ["N", 0.3333, 0.6667, 0.547], ["N", 0.3333, 0.1667, 0.547], ["N", 0.5, 0.5, 0.547], ["N", 0.6667, 0.8333, 0.547], ["N", 0.5, 0.0, 0.547], ["N", 0.6667, 0.3333, 0.547], ["N", 0.8333, 0.6667, 0.547], ["N", 0.8333, 0.1667, 0.547], ["Ga", 0.0, 0.5, 0.5039], ["Ga", 0.1667, 0.8333, 0.5039], ["Ga", 0.0, 0.0, 0.5039], ["Ga", 0.1667, 0.3333, 0.5039], ["Ga", 0.3333, 0.6667, 0.5039], ["Ga", 0.3333, 0.1667, 0.5039], ["Ga", 0.5, 0.5, 0.5039], ["Ga", 0.6667, 0.8333, 0.5039], ["Ga", 0.5, 0.0, 0.5039], ["Ga", 0.6667, 0.3333, 0.5039], ["Ga", 0.8333, 0.6667, 0.5039], ["Ga", 0.8333, 0.1667, 0.5039], ["N", 0.1667, 0.6667, 0.4898], ["N", 0.3333, 1.0, 0.4898], ["N", 0.1667, 0.1667, 0.4898], ["N", 0.3333, 0.5, 0.4898], ["N", 0.5, 0.8333, 0.4898], ["N", 0.5, 0.3333, 0.4898], ["N", 0.6667, 0.6667, 0.4898], ["N", 0.8333, 1.0, 0.4898], ["N", 0.6667, 0.1667, 0.4898], ["N", 0.8333, 0.5, 0.4898], ["N", 0.0, 0.8333, 0.4898], ["N", 1.0, 0.3333, 0.4898], ["Ga", 0.1667, 0.6667, 0.4467], ["Ga", 0.3333, 1.0, 0.4467], ["Ga", 0.1667, 0.1667, 0.4467], ["Ga", 0.3333, 0.5, 0.4467], ["Ga", 0.5, 0.8333, 0.4467], ["Ga", 0.5, 0.3333, 0.4467], ["Ga", 0.6667, 0.6667, 0.4467], ["Ga", 0.8333, 1.0, 0.4467], ["Ga", 0.6667, 0.1667, 0.4467], ["Ga", 0.8333, 0.5, 0.4467], ["Ga", 0.0, 0.8333, 0.4467], ["Ga", 1.0, 0.3333, 0.4467], ["N", 0.0, 0.5, 0.4326], ["N", 0.1667, 0.8333, 0.4326], ["N", 0.0, 0.0, 0.4326], ["N", 0.1667, 0.3333, 0.4326], ["N", 0.3333, 0.6667, 0.4326], ["N", 0.3333, 0.1667, 0.4326], ["N", 0.5, 0.5, 0.4326], ["N", 0.6667, 0.8333, 0.4326], ["N", 0.5, 0.0, 0.4326], ["N", 0.6667, 0.3333, 0.4326], ["N", 0.8333, 0.6667, 0.4326], ["N", 0.8333, 0.1667, 0.4326], ["Ga", 0.0, 0.5, 0.3894], ["Ga", 0.1667, 0.8333, 0.3894], ["Ga", 0.0, 0.0, 0.3894], ["Ga", 0.1667, 0.3333, 0.3894], ["Ga", 0.3333, 0.6667, 0.3894], ["Ga", 0.3333, 0.1667, 0.3894], ["Ga", 0.5, 0.5, 0.3894], ["Ga", 0.6667, 0.8333, 0.3894], ["Ga", 0.5, 0.0, 0.3894], ["Ga", 0.6667, 0.3333, 0.3894], ["Ga", 0.8333, 0.6667, 0.3894], ["Ga", 0.8333, 0.1667, 0.3894], ["N", 0.1667, 0.6667, 0.3753], ["N", 0.3333, 1.0, 0.3753], ["N", 0.1667, 0.1667, 0.3753], ["N", 0.3333, 0.5, 0.3753], ["N", 0.5, 0.8333, 0.3753], ["N", 0.5, 0.3333, 0.3753], ["N", 0.6667, 0.6667, 0.3753], ["N", 0.8333, 1.0, 0.3753], ["N", 0.6667, 0.1667, 0.3753], ["N", 0.8333, 0.5, 0.3753], ["N", 0.0, 0.8333, 0.3753], ["N", 1.0, 0.3333, 0.3753], ["H", 0.3333, 1.0, 0.3528], ["H", 0.1667, 0.1667, 0.3528], ["H", 0.3333, 0.5, 0.3528], ["H", 0.5, 0.8333, 0.3528], ["H", 0.6667, 0.6667, 0.3528], ["H", 0.6667, 0.1667, 0.3528], ["H", 0.8333, 0.5, 0.3528], ["H", 0.0, 0.8333, 0.3528], ["H", 1.0, 0.3333, 0.3528], ["Ga", 0.9964, 0.4987, 0.9987], ["Ga", 0.1602, 0.8294, 0.9992], ["Ga", 0.9983, 0.0006, 0.0005], ["Ga", 0.165, 0.3314, 0.9998], ["Ga", 0.332, 0.663, 0.0009], ["Ga", 0.331, 0.165, 0.0], ["Ga", 0.4982, 0.5001, 0.9994], ["Ga", 0.6618, 0.8327, 0.9991], ["Ga", 0.4999, 0.0035, 0.0015], ["Ga", 0.6656, 0.3368, 0.9993], ["Ga", 0.8314, 0.6676, 0.9996], ["Ga", 0.8322, 0.1678, 0.0004], ["N", 0.1634, 0.6628, 0.0135], ["N", 0.3291, 0.9979, 0.0142], ["N", 0.1664, 0.1655, 0.0149], ["N", 0.3322, 0.4978, 0.0145], ["N", 0.4981, 0.8346, 0.0143], ["N", 0.4981, 0.3325, 0.0137], ["N", 0.6651, 0.6673, 0.0138], ["N", 0.8284, 1.0, 0.0139], ["N", 0.6675, 0.1712, 0.0138], ["N", 0.8321, 0.5017, 0.0136], ["N", 0.996, 0.8318, 0.0144], ["N", 0.9984, 0.3348, 0.0138], ["Ga", 0.1659, 0.666, 0.0568], ["Ga", 0.3322, 0.9997, 0.0571], ["Ga", 0.1669, 0.1666, 0.0573], ["Ga", 0.3333, 0.4994, 0.0572], ["Ga", 0.5002, 0.8335, 0.0572], ["Ga", 0.4997, 0.3332, 0.0569], ["Ga", 0.6667, 0.6668, 0.0568], ["Ga", 0.8325, 0.9998, 0.057], ["Ga", 0.6672, 0.1677, 0.0572], ["Ga", 0.8335, 0.5005, 0.0568], ["Ga", 0.9995, 0.833, 0.0571], ["Ga", 0.0002, 0.3341, 0.0569], ["N", 0.0, 0.5, 0.0713], ["N", 0.1667, 0.8333, 0.0713], ["N", 0.0, 0.0, 0.0713], ["N", 0.1667, 0.3333, 0.0713], ["N", 0.3333, 0.6667, 0.0713], ["N", 0.3333, 0.1667, 0.0713], ["N", 0.5, 0.5, 0.0713], ["N", 0.6667, 0.8333, 0.0713], ["N", 0.5, 0.0, 0.0713], ["N", 0.6667, 0.3333, 0.0713], ["N", 0.8333, 0.6667, 0.0713], ["N", 0.8333, 0.1667, 0.0713], ["Ga", 0.0, 0.5, 0.1145], ["Ga", 0.1667, 0.8333, 0.1145], ["Ga", 0.0, 0.0, 0.1145], ["Ga", 0.1667, 0.3333, 0.1145], ["Ga", 0.3333, 0.6667, 0.1145], ["Ga", 0.3333, 0.1667, 0.1145], ["Ga", 0.5, 0.5, 0.1145], ["Ga", 0.6667, 0.8333, 0.1145], ["Ga", 0.5, 0.0, 0.1145], ["Ga", 0.6667, 0.3333, 0.1145], ["Ga", 0.8333, 0.6667, 0.1145], ["Ga", 0.8333, 0.1667, 0.1145], ["N", 0.1667, 0.6667, 0.1286], ["N", 0.3333, 1.0, 0.1286], ["N", 0.1667, 0.1667, 0.1286], ["N", 0.3333, 0.5, 0.1286], ["N", 0.5, 0.8333, 0.1286], ["N", 0.5, 0.3333, 0.1286], ["N", 0.6667, 0.6667, 0.1286], ["N", 0.8333, 1.0, 0.1286], ["N", 0.6667, 0.1667, 0.1286], ["N", 0.8333, 0.5, 0.1286], ["N", 0.0, 0.8333, 0.1286], ["N", 1.0, 0.3333, 0.1286], ["Ga", 0.1667, 0.6667, 0.1717], ["Ga", 0.3333, 1.0, 0.1717], ["Ga", 0.1667, 0.1667, 0.1717], ["Ga", 0.3333, 0.5, 0.1717], ["Ga", 0.5, 0.8333, 0.1717], ["Ga", 0.5, 0.3333, 0.1717], ["Ga", 0.6667, 0.6667, 0.1717], ["Ga", 0.8333, 1.0, 0.1717], ["Ga", 0.6667, 0.1667, 0.1717], ["Ga", 0.8333, 0.5, 0.1717], ["Ga", 0.0, 0.8333, 0.1717], ["Ga", 1.0, 0.3333, 0.1717], ["N", 0.0, 0.5, 0.1858], ["N", 0.1667, 0.8333, 0.1858], ["N", 0.0, 0.0, 0.1858], ["N", 0.1667, 0.3333, 0.1858], ["N", 0.3333, 0.6667, 0.1858], ["N", 0.3333, 0.1667, 0.1858], ["N", 0.5, 0.5, 0.1858], ["N", 0.6667, 0.8333, 0.1858], ["N", 0.5, 0.0, 0.1858], ["N", 0.6667, 0.3333, 0.1858], ["N", 0.8333, 0.6667, 0.1858], ["N", 0.8333, 0.1667, 0.1858], ["Ga", 0.0, 0.5, 0.229], ["Ga", 0.1667, 0.8333, 0.229], ["Ga", 0.0, 0.0, 0.229], ["Ga", 0.1667, 0.3333, 0.229], ["Ga", 0.3333, 0.6667, 0.229], ["Ga", 0.3333, 0.1667, 0.229], ["Ga", 0.5, 0.5, 0.229], ["Ga", 0.6667, 0.8333, 0.229], ["Ga", 0.5, 0.0, 0.229], ["Ga", 0.6667, 0.3333, 0.229], ["Ga", 0.8333, 0.6667, 0.229], ["Ga", 0.8333, 0.1667, 0.229], ["N", 0.1667, 0.6667, 0.2431], ["N", 0.3333, 1.0, 0.2431], ["N", 0.1667, 0.1667, 0.2431], ["N", 0.3333, 0.5, 0.2431], ["N", 0.5, 0.8333, 0.2431], ["N", 0.5, 0.3333, 0.2431], ["N", 0.6667, 0.6667, 0.2431], ["N", 0.8333, 1.0, 0.2431], ["N", 0.6667, 0.1667, 0.2431], ["N", 0.8333, 0.5, 0.2431], ["N", 0.0, 0.8333, 0.2431], ["N", 1.0, 0.3333, 0.2431], ["H", 0.3333, 1.0, 0.2656], ["H", 0.1667, 0.1667, 0.2656], ["H", 0.3333, 0.5, 0.2656], ["H", 0.5, 0.8333, 0.2656], ["H", 0.6667, 0.6667, 0.2656], ["H", 0.6667, 0.1667, 0.2656], ["H", 0.8333, 0.5, 0.2656], ["H", 0.0, 0.8333, 0.2656], ["H", 1.0, 0.3333, 0.2656], ["O", 0.3334, 0.369, 0.7602], ["Sc", 0.8194, 0.682, 0.8738], ["N", 0.3324, 0.9812, 0.9097], ["Ti", 0.1748, 0.9841, 0.7195], ["N", 0.503, 0.4979, 0.9572], ["O", 0.0245, 0.4733, 0.7576], ["N", 0.2687, 0.2337, 0.8092], ["O", 0.3191, 0.4766, 0.7035], ["O", 0.3359, 0.1638, 0.9577], ["O", 0.5452, 0.4253, 0.8001], ["Sc", 0.8615, 0.0538, 0.7557], ["O", 0.6479, 0.5121, 0.8606], ["N", 0.1502, 0.9278, 0.8252], ["N", 0.3936, 0.8759, 0.7693], ["O", 0.9848, 0.0342, 0.7936], ["O", 0.1732, 0.818, 0.6606], ["Ti", 0.002, 0.0067, 0.8839], ["O", 0.3717, 0.1854, 0.6574], ["O", 0.507, 0.5004, 0.6597], ["O", 0.0646, 0.1978, 0.749], ["Ti", 0.1609, 0.1502, 0.7756], ["Sc", 0.1649, 0.6853, 0.7506], ["Ti", 0.011, 0.1631, 0.9397], ["O", 0.984, 0.3341, 0.9113], ["Sc", 0.4871, 0.6668, 0.9311], ["O", 0.4283, 0.7867, 0.9068], ["Ti", 0.6491, 0.505, 0.9371], ["Sc", 0.6847, 0.5065, 0.6866], ["Ti", 0.8448, 0.3208, 0.9342], ["Sc", 0.3431, 0.8383, 0.9437], ["Ti", 0.8271, 0.8412, 0.6856], ["N", 0.6789, 0.6836, 0.706], ["Sc", 0.9982, 0.6584, 0.9316], ["O", 0.3473, 0.4611, 0.8399], ["Sc", 0.1433, 0.3036, 0.8329], ["O", 0.5662, 0.2322, 0.7635], ["Sc", 0.3315, 0.316, 0.6821], ["O", 0.7166, 0.3029, 0.8473], ["O", 0.8489, 0.6858, 0.6623], ["O", 0.8106, 0.4234, 0.7939], ["O", 0.987, 0.8452, 0.9058], ["O", 0.4832, 0.6444, 0.7878], ["Ti", 0.2837, 0.1207, 0.8356], ["Ti", 0.4113, 0.0472, 0.7552], ["O", 0.1379, 0.6871, 0.7962], ["O", 0.8876, 0.8891, 0.8543], ["O", 0.5151, 0.3515, 0.9101], ["O", 0.6687, 0.3496, 0.9576], ["Sc", 0.3321, 0.8302, 0.6864], ["N", 0.1537, 0.3016, 0.6579], ["O", 0.3082, 0.621, 0.7497], ["O", 0.6671, 0.8351, 0.6609], ["N", 0.8435, 0.4818, 0.7071], ["O", 0.9615, 0.4885, 0.9568], ["Sc", 0.7997, 0.3351, 0.7506], ["Sc", 0.1701, 0.9903, 0.9356], ["O", 0.8377, 0.1663, 0.6592], ["Sc", 0.4955, 0.657, 0.686], ["O", 0.8028, 0.1779, 0.7679], ["O", 0.4105, 0.0749, 0.8093], ["O", 0.6852, 0.2373, 0.9082], ["Sc", 0.0289, 0.4851, 0.8039], ["Sc", 0.1679, 0.4855, 0.6781], ["Ti", 0.284, 0.8661, 0.8119], ["O", 0.8229, 0.6608, 0.9569], ["O", 0.9283, 0.8639, 0.7208], ["Sc", 0.5838, 0.262, 0.8128], ["O", 0.652, 0.8157, 0.9582], ["Sc", 0.5147, 0.3781, 0.7512], ["N", 0.9875, 0.0005, 0.9594], ["Sc", 0.8182, 0.8414, 0.9361], ["Sc", 0.4498, 0.4279, 0.8715], ["O", 0.6674, 0.6623, 0.911], ["Sc", 0.4992, 0.1582, 0.9322], ["Ti", 0.9674, 0.87, 0.8171], ["O", 0.502, 0.9968, 0.661], ["O", 0.9661, 0.99, 0.6589], ["Ti", 0.7724, 0.7413, 0.7444], ["O", 0.8402, 0.0172, 0.7057], ["N", 0.2359, 0.0455, 0.7579], ["O", 0.3499, 0.6716, 0.9604], ["O", 0.3446, 0.6689, 0.6586], ["N", 0.15, 0.8148, 0.9577], ["O", 0.1012, 0.7927, 0.7239], ["O", 0.1491, 0.1503, 0.9138], ["Sc", 0.0128, 0.6581, 0.6871], ["O", 0.8453, 0.1872, 0.9582], ["O", 0.1597, 0.1365, 0.7009], ["Ti", 0.6687, 0.3562, 0.8787], ["O", 0.1682, 0.4077, 0.7945], ["O", 0.878, 0.7672, 0.7817], ["O", 0.0105, 0.3239, 0.7031], ["O", 0.0012, 0.496, 0.6579], ["O", 0.6973, 0.5512, 0.754], ["O", 0.8875, 0.6796, 0.8333], ["Ti", 0.4759, 0.7707, 0.7565], ["Sc", 0.6725, 0.0099, 0.6873], ["N", 0.1556, 0.3097, 0.959], ["O", 0.3326, 0.4752, 0.9031], ["Ti", 0.3886, 0.4676, 0.7986], ["O", 0.0739, 0.4275, 0.8492], ["O", 0.1377, 0.1451, 0.8584], ["N", 0.693, 0.1885, 0.7073], ["O", 0.5073, 0.3405, 0.7072], ["O", 0.6835, 0.341, 0.6594], ["O", 0.877, 0.0171, 0.9069], ["O", 0.4984, 0.8217, 0.7113], ["Sc", 0.7609, 0.5717, 0.7989], ["O", 0.1472, 0.6656, 0.9007], ["Ti", 0.8337, 0.3323, 0.6855], ["Sc", 0.3182, 0.3285, 0.9352], ["Sc", 0.5124, 0.1723, 0.6852], ["O", 0.4959, 0.0157, 0.9609], ["O", 0.4575, 0.252, 0.8553], ["Ti", 0.0158, 0.1656, 0.6825], ["Ti", 0.3148, 0.8313, 0.8847], ["Sc", 0.1688, 0.408, 0.7445], ["N", 0.3617, 0.0138, 0.714], ["Sc", 0.1487, 0.4872, 0.8896], ["N", 0.3421, 0.8298, 0.8453], ["O", 0.1778, 0.64, 0.704], ["O", 0.8192, 0.5205, 0.9021], ["O", 0.6897, 0.8448, 0.7561]]}, "definitions": "The barrier for holes is the channel's valence edge less the insulator's, and that for electrons is the insulator's conduction edge less the channel's. By our own rule, the glass's valence edge passes over one filled level for every 20 anions, which in oxides usually puts it 0.2 to 0.7 eV under the highest, and with nitrogen can put it further. Its conduction edge passes over up to as many empty levels that are spread over fewer than ten atoms.", "run_times": ["r²SCAN and HSE06 on the channel's crystal (4 atoms): 11 s on 16 vCPUs (Intel Xeon).", "melt, quench and vibrations of the glass with PET-MAD, 6 runs (107 atoms): 1,372 to 1,463 s each on 4 vCPUs (Intel Xeon).", "r²SCAN relaxation of the glass in the DFT code, 6 runs (107 atoms): 263 to 483 s each on 16 vCPUs (AMD EPYC, Intel Xeon).", "levels of the glass in the DFT code, once with HSE06 and twice with dielectric-dependent PBE0, 6 runs (107 atoms): 441 to 778 s each on 16 vCPUs (Intel Xeon).", "melt and quench of the insulator on the channel with PET-MAD, 10 runs (291 atoms): 574 to 1,604 s each on 16 vCPUs (AMD EPYC, Intel Xeon).", "r²SCAN relaxation of the stack in the DFT code, 10 runs (381 atoms): 339 to 1,363 s each on 16 vCPUs (Intel Xeon)."]}